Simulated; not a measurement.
{"formula": "BaMg6Au4", "space_group": "P-6m2", "property": "plasma frequency and Fermi velocity", "method": {"name": "r²SCAN", "program": "The DFT code and BoltzTraP2 26.3.1", "known_error": "In our tests on 28 metals, its plasma frequencies missed the measured ones by 13% in the median and were mostly too high, most of all in the magnets Fe and FeSn, at 1.7 and 2.6 times the measured."}, "notes": ["BoltzTraP2 interpolated the bands from 209 irreducible k-points. The sums over the Fermi surface are at 300 K, without spin–orbit coupling. The plasma frequency is Drude's, unscreened. All electrons are taken to have one mean free path λ, which isn't calculated. Correlations that make electrons heavier are left out."], "values": {"plasma_frequency_eV": 3.96, "rms_fermi_velocity_1e5_m_per_s": 5.0, "resistivity_times_mean_free_path_1e-16_ohm_m2": 17.8, "lowest_plasma_frequency_eV": 2.88, "highest_plasma_frequency_eV": 5.52, "resistivity_times_mean_free_path_along_best_axis_1e-16_ohm_m2": 10.0, "resistivity_times_mean_free_path_along_worst_axis_1e-16_ohm_m2": 29.2}, "structure": {"cell": {"a": 7.936, "c": 4.366}, "sites": [["Ba", "1a", 0, 0, 0], ["Mg", "3j", 0.5337, 0.4663, 0], ["Mg", "3k", 0.2048, 0.7952, 0.5], ["Au", "1c", "1/3", "2/3", 0], ["Au", "3k", 0.7986, 0.2014, 0.5]], "relaxed_in": "r²SCAN", "starting_structure": "a calculated one from the Alexandria database"}, "ground_state": {"method": "r²SCAN", "program": "dft", "energy_above_hull_meV_per_atom": 3, "magnetic_order": "none"}, "notes_on_the_results": {"notes": ["The plasma frequency is 2.88 eV in the ab plane and 5.52 along c, with a root mean square of 3.96. On their own k-mesh, these sums have 0.52 states per eV and atom at the Fermi level.", "The resistivity times λ is 29.2 × 10⁻¹⁶ Ω m² in the ab plane and 10.0 along c, with a harmonic mean of 17.8."]}, "run_times": {"this_property": ["r²SCAN single point with band energies (11 atoms, 225 k-points, bands at 42 k-points): 37 s on 4 vCPUs (AMD EPYC).", "r²SCAN single point with band energies, 4 runs (11 atoms, 225 k-points): from 16 s (bands at 96 k-points) to 29 s (bands at 320 k-points) on 16 vCPUs (AMD EPYC), summing to 86 s.", "BoltzTraP2, band interpolation and Boltzmann transport, 3 runs (11 atoms, 7 bands): from 5 s (42 irreducible k-points) to 7 s (209 irreducible k-points) on 4 vCPUs (Intel Xeon), summing to 19 s.", "Together these used 27 vCPU-minutes."]}}